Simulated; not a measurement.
{"formula": "HfTaVO6", "space_group": "P4_2nm", "property": "relaxed structure and formation energy", "method": {"name": "r²SCAN+U (U = 1 eV on V)", "program": "dft", "known_error": "On oxides and halides with a U in our tests, it missed measured formation enthalpies by 0.03 eV per atom and volumes by 1% on average. Its competing phases and elements may have used one too. Put on one zero, their energies agreed within 0.13 meV per atom in nine of ten, but about one magnetic run in fifty ended in another state."}, "notes": ["A learned potential took the relaxation's first steps, and DFT finished it. No distortion of lower symmetry was looked for, except any that an order of spins or orbitals brings, so the crystal may be unstable against one.", "The values with spin–orbit coupling rest on a further run, with no atom moved and the spins started along c. All the others leave it out.", "The hull is built from a list of measured and predicted phases of these elements, in the same method. Most of those were relaxed by a learned potential and then loosely by DFT, which in a few left the potential's cell as it was.", "The energies of the metals with a U, and of O₂, F₂ and Cl₂, each have a shift that is fitted to measured formation enthalpies.", "A label such as O1 counts that element's sites, in the structure's order.", "The formation energy is relative to hcp Hf, bcc Ta, V's fitted energy and O₂'s fitted energy.", "Our list of phases has no other structure of this formula, so none was compared.", "Its gap is called direct or indirect in the zone of the magnetic cell, which is twice as large as the crystal's primitive cell and folds its bands.", "In our tests on oxides, the gap in r²SCAN with a U missed measured ones by 0.5 eV on average, and was about as often too wide as too narrow.", "r²SCAN+U can choose the wrong magnetic order, or give one to a crystal that really has none."], "caution": "Some of these results are doubtful; see the notes after them.", "values": {"formation_energy_eV_per_atom": -3.247, "energy_above_hull_meV_per_atom": 25, "band_gap_eV": 1.52, "gap_is_direct": true, "least_direct_gap_eV": 1.52, "density_g_per_cm3": 8.06, "volume_Å3_per_atom": 11.6, "magnetic_order": "antiferromagnetic", "kind_of_order_is_decided_in_this_method": true, "net_moment_μB_per_formula_unit": 0.0, "formation_energy_with_spin_orbit_eV_per_atom": -3.244, "band_gap_with_spin_orbit_eV": 1.5, "dimensions_of_bonding": 3, "is_polar": true, "nearest_neighbours_Å": {"Ta–O": 1.98, "V–O": 2.02, "Hf–O": 2.06}, "neighbours": {"Hf": "6 O (2 at 2.06, 2 at 2.07 and 2 at 2.11 Å) [HfO₆ octahedron, angles 78 to 100°]", "Ta": "6 O (2 at 1.98, 2 at 1.99 and 2 at 2.00 Å) [TaO₆ octahedron, angles 80 to 98°]", "V": "6 O (2 at 2.02 and 4 at 2.04 Å) [VO₆ octahedron, angles 78 to 99°]", "O1": "1 Ta at 1.98 Å, 1 V at 2.04 Å and 1 Hf at 2.07 Å", "O2": "1 Ta at 2.00 Å, 1 V at 2.02 Å and 1 Hf at 2.11 Å", "O3": "1 Ta at 1.99 Å, 1 V at 2.04 Å and 1 Hf at 2.06 Å"}, "shortest_distances_of_other_pairs_Å": {"Hf–V": 3.08, "Ta–V": 3.1, "Hf–Ta": 3.14}, "lowest_mixture_of_other_formulas": [{"formula": "TaVO4", "space_group": "I4_1md", "share_of_atoms": 0.667, "formation_energy_eV_per_atom": -2.959, "structure_is_from": "the Materials Project"}, {"formula": "HfO2", "space_group": "P2_1/c", "share_of_atoms": 0.333, "formation_energy_eV_per_atom": -3.9, "structure_is_from": "the Materials Project"}], "energy_above_that_mixture_meV_per_atom": 25}, "structure": {"cell": {"a": 4.733, "c": 9.319}, "sites": [["Hf", "2a", 0, 0, 0], ["Ta", "2a", 0, 0, 0.3367], ["V", "2a", 0, 0, 0.6696], ["O", "4c", 0.1913, 0.1913, 0.499], ["O", "4c", 0.1979, 0.1979, 0.1763], ["O", "4c", 0.2028, 0.2028, 0.8332]], "relaxed_in": "r²SCAN+U (U = 1 eV on V)", "before_relaxation": {"source": "a calculated one from the Alexandria database", "space_group": "P4_2nm", "cell": {"a": 4.784, "c": 9.392}, "sites": [["Hf", "2a", 0, 0, 0], ["Ta", "2a", 0, 0, 0.3368], ["V", "2a", 0, 0, 0.6695], ["O", "4c", 0.1926, 0.1926, 0.4979], ["O", "4c", 0.196, 0.196, 0.1755], ["O", "4c", 0.2029, 0.2029, 0.8348]]}}, "notes_on_the_results": {"notes": ["Through its 6 O, Hf shares edges with 1 Ta and 1 V, and corners with 4 Ta and 4 V. Through its 6 O, Ta shares edges with 1 Hf and 1 V, and corners with 4 Hf and 4 V. Through its 6 O, V shares edges with 1 Hf and 1 Ta, and corners with 4 Hf and 4 Ta.", "Occupations of the d shells' natural orbitals, out of 1 for each spin, with U = 1 eV on V: V, majority 0.98 × 2, 0.24 × 2, 0.13 and minority 0.21, 0.20, 0.09, 0.07, 0.06.", "The electrons with a U may settle in several states, and this is the lowest that a search found in this cell."]}, "run_times": {"relaxation_and_ground_state": ["The learned potential PET-OMat, first guess at the structure, which DFT may not use (18 atoms): 8 s on 4 vCPUs (AMD EPYC).", "r²SCAN+U single point, 14 runs: from 11 s (18 atoms, 36 k-points, light settings) to 60 s (18 atoms, 192 k-points, spin-polarised) on 4 vCPUs (AMD EPYC), summing to 7.6 min.", "r²SCAN+U single point, 4 runs (spin-polarised): from 18 s (36 atoms, 3×3×3 k-mesh, light settings) to 67 s (36 atoms, 96 k-points) on 16 vCPUs (AMD EPYC), summing to 2.4 min.", "r²SCAN+U search for the lowest filling of the orbitals, 2 runs (spin-polarised, light settings): 41 s (36 atoms, 12 k-points) and 91 s (18 atoms, 18 k-points) on 4 vCPUs (AMD EPYC).", "r²SCAN+U relaxation (18 atoms, 75 k-points, spin-polarised, 6 steps): 16 s on 16 vCPUs (Intel Xeon).", "r²SCAN+U single point with band energies, 4 runs (36 atoms, spin-polarised): from 34 s (24 k-points, bands at 12 k-points) to 2.2 min (96 k-points, bands at 74 k-points) on 16 vCPUs (AMD EPYC), summing to 5.4 min.", "r²SCAN+U+SOC single point with band energies (36 atoms, 24 k-points, bands at 12 k-points): 5.6 min on 16 vCPUs (AMD EPYC).", "Together these used 4.3 vCPU-hours."]}}